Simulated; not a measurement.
{"formula": "BaZnOTe", "space_group": "P6_3mc", "property": "relaxed structure and formation energy", "method": {"name": "r²SCAN+rVV10", "program": "dft", "known_error": "On compounds with a large volume per atom in our tests, it missed measured formation enthalpies by 0.06 eV per atom and volumes by 1.7% on average. Its competing phases and elements may have used any of our builds. Put on one zero, their energies agreed within 0.13 meV per atom in nine of ten, but about one magnetic run in fifty ended in another state."}, "notes": ["A learned potential took the relaxation's first steps, and DFT finished it. No distortion of lower symmetry was looked for, except any that an order of spins or orbitals brings, so the crystal may be unstable against one.", "The values with spin–orbit coupling rest on a further run, with no atom moved. All the others leave it out.", "The hull is built from a list of measured and predicted phases of these elements, in the same method. Most of those were relaxed by a learned potential and then loosely by DFT, which in a few left the potential's cell as it was.", "The formation energy is relative to bcc Ba, hcp Zn, O₂ molecules and trigonal Te.", "Our list of phases has no other structure of this formula, so none was compared.", "The gap in r²SCAN+rVV10 is typically 20 to 30% too narrow, by our tests.", "With spin–orbit coupling a gap in r²SCAN+rVV10 is usually too narrow, so it needn't be nearer the real one than the gap without."], "values": {"formation_energy_eV_per_atom": -1.855, "energy_above_hull_meV_per_atom": 34, "cohesive_energy_eV_per_atom": 4.17, "band_gap_eV": 2.54, "gap_is_direct": true, "least_direct_gap_eV": 2.54, "density_g_per_cm3": 5.65, "volume_Å3_per_atom": 25.43, "magnetic_order": "none", "formation_energy_with_spin_orbit_eV_per_atom": -1.851, "band_gap_with_spin_orbit_eV": 2.3, "least_direct_gap_with_spin_orbit_eV": 2.3, "dimensions_of_bonding": 3, "is_polar": true, "nearest_neighbours_Å": {"Zn–O": 1.89, "Ba–O": 2.58, "Zn–Te": 2.69}, "neighbours": {"Ba": "3 O at 2.58 Å, 3 Zn at 3.59 Å and 4 Te (1 at 3.62 and 3 at 3.69 Å)", "Zn": "1 O at 1.89 Å and 3 Te at 2.69 Å [ZnOTe₃ tetrahedron, angles 106 to 113°]", "O": "1 Zn at 1.89 Å and 3 Ba at 2.58 Å", "Te": "3 Zn at 2.69 Å and 4 Ba (1 at 3.62 and 3 at 3.69 Å)"}, "lowest_mixture_of_other_formulas": [{"formula": "BaTe", "space_group": "Fm-3m", "share_of_atoms": 0.5, "formation_energy_eV_per_atom": -2.114, "structure_is_from": "the Materials Project"}, {"formula": "ZnO", "space_group": "P6_3mc", "share_of_atoms": 0.5, "formation_energy_eV_per_atom": -1.665, "structure_is_from": "the Materials Project"}], "energy_above_that_mixture_meV_per_atom": 34}, "structure": {"cell": {"a": 4.302, "c": 12.691}, "sites": [["Ba", "2b", "1/3", "2/3", 0], ["Zn", "2a", 0, 0, 0.2037], ["O", "2a", 0, 0, 0.0549], ["Te", "2b", "1/3", "2/3", 0.285]], "relaxed_in": "r²SCAN+rVV10", "before_relaxation": {"source": "a calculated one, made by putting other elements into a structure from the Materials Project or the Crystallography Open Database and relaxing it with the learned potential PET-OMat", "space_group": "P6_3mc", "cell": {"a": 4.365, "c": 13.029}, "sites": [["Ba", "2b", "1/3", "2/3", 0], ["Zn", "2a", 0, 0, 0.2022], ["O", "2a", 0, 0, 0.0545], ["Te", "2b", "1/3", "2/3", 0.2829]]}}, "notes_on_the_results": {"notes": ["Through its 3 O and 4 Te, Ba shares edges with 6 Ba and 6 Zn, and corners with 6 Ba and 3 Zn. Through its 1 O and 3 Te, Zn shares edges with 6 Ba, and corners with 3 Ba and 6 Zn (Zn–Te–Zn 106°).", "The relaxed crystal is itself among the listed phases, one from Alexandria.", "No moments survive from a start with parallel spins.", "The band gap is direct, at Γ."]}, "run_times": {"relaxation_and_ground_state": ["r²SCAN+rVV10 single point, 3 runs (8 atoms): from 8 s (50 k-points) to 14 s (54 k-points, spin-polarised) on 4 vCPUs (AMD EPYC), summing to 31 s.", "r²SCAN+rVV10 relaxation (8 atoms, 54 k-points, 5 steps): 16 s on 4 vCPUs (AMD EPYC).", "r²SCAN+rVV10 single point with band energies, 2 runs (8 atoms, 54 k-points): 15 s (bands at 3 k-points) and 16 s (bands at 48 k-points) on 4 vCPUs.", "r²SCAN+rVV10+SOC single point with band energies (8 atoms, 50 k-points, bands at 7 k-points): 35 s on 4 vCPUs (Intel Xeon).", "r²SCAN+rVV10+SOC single point with band energies (8 atoms, 50 k-points, with a search for the band edges over many further k-points): 9 s on 16 vCPUs (AMD EPYC).", "Together these used 9.9 vCPU-minutes."]}}